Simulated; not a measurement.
{"material": "amorphous SiO₂/largely crystalline HfO₂ with an oxide layer of 75% Sr and 25% Te", "family": "dipole layers between amorphous silica and largely crystalline hafnia", "design": {"dopant": "Te", "codopant": "Sr", "share": 75}, "added_cations_1e14_per_cm2": {"Sr": 5.44, "Te": 1.81}, "method": "Learned potentials made this structure. NEP89 quenched the two films, and PET-MAD relaxed them, and then, with every mass set to 25 u, melted the middle of the stack at 5000 K, held it at 3200 K for 4.5 ps, cooled it to 1400 K in 9 ps and then to 100 K, and relaxed it. r²SCAN at 500 eV (PAW, Γ point, dipole correction) then relaxed it for up to 12 steps, towards 0.12 eV/Å. Atoms tagged 0 stayed where the potentials put them, and those tagged 2 moved as one body. The undoped stacks' and crystalline oxides' values were calculated beforehand in the DFT code, with the same PAW files. A threshold shift is the vacuum step of a blank, which is the same stack with a layer of HfO₂, less this stack's.", "check_against_measurements": "This method missed its check: for six elements, differences between mean shifts were 0.32 V off, where 0.25 was allowed and predicting no change gives 0.44. That supports a large change's direction, and not its size. The other quantities are unchecked. Measured with Sr alone, in other stacks: the most negative of five caps of unknown dose (Kirsch et al., Applied Physics Letters, 2008), whose shifts were 0.25 to 0.6 V in size (Sivasubramani et al., VLSI Symposium 2007). No measured shift was compared for Te.", "limits": "There is no silicon channel, gate metal or fixed charge, and the layer was put at the interface by hand. The potentials have no explicit long-range electrostatics. PET-MAD's energies favour large dipoles more than r²SCAN's do, so it probably exaggerates differences between layers. The slab's free faces can set its gap. The melt's height is fixed by an assumed volume for each oxide, which the added thickness mostly repeats.", "note": "This is one small glass. Its step scatters from glass to glass by 0.6 to 1.2 V, depending on the layer, so only the mean of many is a prediction. A state's shares are as the DFT code divides it among the atoms, and another division would give other shares.", "zero_of_the_shifts": "The blank only adds HfO₂ to HfO₂, which should shift nothing, yet its vacuum step lies 0.26 ± 0.05 V from that of the stack with no layer, for an unknown cause. So the zero of these shifts is unsure by about that much, and those from the blank were mostly more negative than the measured ones.", "threshold_shift_of_all_cells_V": {"mean": -1.175, "standard_error": 0.09, "cells": 128, "mean_from_the_stack_with_no_layer": -0.911}, "r2SCAN": {"vacuum_step_hafnia_less_silica_eV": -0.626, "slab_gap_eV": 3.513, "highest_filled_state_shares": {"O": 0.93, "Si": 0.0, "Hf": 0.03, "Sr": 0.03, "Te": 0.0}, "lowest_empty_state_shares": {"O": 0.55, "Si": 0.04, "Hf": 0.07, "Sr": 0.11, "Te": 0.23}, "threshold_shift_V": -0.867, "largest_force_left_eV_per_angstrom": 0.434, "dopants": {"Sr": {"effective_coordination_number": 5.16, "oxygen_bond_angstrom": 2.499, "share_of_its_oxygens_on_Si": 0.37, "share_of_its_oxygens_on_Hf": 0.52}, "Te": {"effective_coordination_number": 3.33, "oxygen_bond_angstrom": 1.933, "share_of_its_oxygens_on_Si": 0.17, "share_of_its_oxygens_on_Hf": 0.33}}, "Si_O_Si_bridges": 46, "oxygens_on_one_Si": 5, "O_O_bonds": 0}, "HSE06_on_that_structure": {"vacuum_step_hafnia_less_silica_eV": -0.736, "slab_gap_eV": 4.542}, "structure_from_the_learned_potentials": {"cell_angstrom": [10.5, 10.5, 29.0], "elements": "O Si Si O O Si Si O O Si O O Si O O O O O Si O O O O O O O O O Si O O Si O O O Si Si O O O Si O O O Si O O Si O O Si Si Si O Si O O O O Si O O Si Si Si O Si Si O O O O Hf Hf O Hf Hf O O O Hf Hf O O O O O O O O O O Hf O O O Hf Hf Hf O O O O O O Hf O Hf O O O O O O O O O Hf Hf Hf O O O Hf O O O Hf O O Hf Hf Hf O O Hf O O Hf O O Hf O Hf O Sr O Sr O O Te O O Sr O Sr Sr O O O Te Sr", "tags": "100010111110100100110000101010101110111100001000010111000110101000100110121112112212122212122221121221112221121211222221211111121211212222111122111111111111111111", "positions_angstrom": [[10.267, 0.19, 9.663], [2.773, 7.508, 5.928], [5.548, 6.995, 6.733], [3.584, 1.217, 7.674], [2.356, 1.292, 10.117], [3.217, 6.475, 8.439], [10.066, 5.142, 10.462], [2.671, 2.892, 12.248], [5.761, 10.266, 11.886], [4.46, 9.701, 12.755], [8.504, 2.401, 9.065], [2.497, 7.604, 7.528], [2.275, 1.363, 11.731], [8.548, 8.969, 5.771], [0.393, 4.509, 6.507], [9.87, 9.287, 11.781], [6.854, 7.806, 7.245], [10.115, 5.268, 8.87], [3.711, 1.46, 9.238], [5.968, 8.458, 9.962], [9.142, 8.653, 8.341], [6.147, 5.694, 5.971], [2.276, 0.732, 5.541], [8.913, 0.657, 7.308], [1.05, 4.303, 13.811], [10.33, 0.14, 5.163], [0.721, 1.048, 12.072], [8.212, 4.478, 7.214], [10.016, 0.352, 11.24], [4.796, 1.503, 5.391], [9.683, 6.645, 11.085], [2.027, 4.667, 6.461], [3.037, 6.753, 10.042], [8.758, 1.383, 11.506], [4.691, 0.298, 9.674], [0.05, 9.358, 8.761], [5.521, 3.838, 9.501], [3.213, 0.25, 12.416], [6.965, 5.625, 13.554], [1.479, 7.552, 12.091], [6.69, 4.342, 6.672], [7.545, 0.778, 5.047], [4.416, 7.71, 5.776], [2.776, 3.269, 6.051], [5.955, 9.986, 10.23], [5.593, 3.934, 7.814], [2.401, 5.958, 5.493], [9.656, 5.201, 7.323], [9.346, 6.672, 6.712], [6.524, 2.831, 10.501], [8.824, 0.057, 5.776], [1.88, 4.341, 12.458], [0.181, 7.968, 11.234], [0.765, 8.316, 9.761], [1.202, 10.078, 5.868], [2.55, 5.073, 7.949], [4.798, 6.534, 8.093], [0.924, 4.621, 11.151], [4.166, 2.961, 9.651], [6.364, 1.635, 5.804], [5.58, 5.12, 10.438], [6.475, 1.238, 7.386], [8.143, 2.672, 10.631], [3.366, 1.736, 6.158], [7.773, 1.135, 8.37], [0.888, 9.844, 7.459], [2.971, 7.028, 11.637], [8.456, 7.984, 7.036], [6.737, 3.186, 5.559], [4.026, 8.137, 12.228], [7.302, 0.192, 9.6], [1.851, 8.677, 5.275], [4.41, 2.931, 16.668], [4.547, 2.146, 23.527], [7.432, 8.595, 13.224], [7.911, 1.751, 19.994], [1.151, 5.104, 19.19], [2.796, 0.998, 23.951], [0.524, 0.554, 18.568], [9.753, 1.936, 20.579], [2.794, 10.064, 22.424], [6.299, 10.062, 22.422], [0.953, 4.98, 17.081], [4.547, 3.399, 21.945], [4.424, 4.297, 18.015], [6.299, 8.689, 23.892], [9.797, 8.688, 23.903], [8.058, 8.651, 21.94], [4.798, 9.801, 14.298], [2.794, 6.25, 23.952], [4.348, 1.194, 17.571], [4.547, 0.674, 22.136], [9.794, 4.808, 22.428], [8.046, 5.927, 22.132], [6.298, 0.997, 23.95], [7.238, 7.242, 19.398], [7.943, 5.356, 19.308], [4.546, 7.397, 23.524], [4.51, 3.541, 19.869], [1.038, 8.651, 21.94], [8.049, 3.401, 21.943], [9.811, 5.188, 20.107], [9.23, 6.745, 14.507], [7.948, 3.262, 18.682], [1.046, 0.678, 22.135], [2.793, 4.81, 22.43], [4.545, 5.924, 22.137], [1.146, 1.699, 20.035], [6.359, 10.028, 20.305], [6.298, 3.439, 23.898], [2.529, 10.1, 20.205], [8.049, 0.678, 22.132], [3.244, 1.994, 20.004], [1.195, 3.182, 18.805], [1.045, 3.4, 21.948], [2.792, 8.69, 23.892], [6.296, 6.249, 23.951], [8.049, 2.144, 23.526], [6.296, 4.811, 22.427], [7.86, 3.397, 16.661], [4.548, 8.649, 21.94], [2.909, 3.113, 15.471], [8.131, 5.397, 17.361], [8.123, 9.02, 19.65], [8.813, 9.399, 15.458], [4.352, 9.132, 18.442], [8.284, 1.505, 16.244], [8.048, 7.397, 23.523], [9.454, 8.683, 18.14], [9.792, 3.437, 23.902], [9.733, 0.176, 17.014], [0.956, 9.056, 19.11], [1.043, 7.398, 23.524], [6.106, 3.283, 15.722], [9.793, 6.245, 23.952], [9.797, 10.059, 22.426], [9.796, 0.994, 23.953], [1.044, 5.925, 22.136], [4.487, 0.315, 19.474], [1.415, 7.116, 18.909], [2.912, 4.935, 20.286], [0.964, 3.478, 15.751], [2.796, 3.439, 23.903], [1.046, 2.144, 23.53], [6.167, 4.843, 20.283], [4.69, 7.184, 19.79], [1.162, 9.229, 17.015], [7.467, 0.634, 14.02], [8.237, 0.37, 18.61], [9.887, 9.562, 20.424], [7.742, 7.864, 14.892], [3.078, 5.522, 12.384], [0.382, 1.654, 16.085], [6.97, 6.995, 11.307], [9.262, 4.003, 15.275], [10.479, 7.12, 16.613], [3.406, 9.806, 16.356], [8.844, 4.144, 10.88], [5.837, 2.011, 19.818], [7.63, 3.081, 13.166], [8.65, 4.686, 13.561], [5.336, 3.943, 12.709]]}, "structure_after_r2SCAN": {"cell_angstrom": [10.5, 10.5, 29.0], "elements": "O Si Si O O Si Si O O Si O O Si O O O O O Si O O O O O O O O O Si O O Si O O O Si Si O O O Si O O O Si O O Si O O Si Si Si O Si O O O O Si O O Si Si Si O Si Si O O O O Hf Hf O Hf Hf O O O Hf Hf O O O O O O O O O O Hf O O O Hf Hf Hf O O O O O O Hf O Hf O O O O O O O O O Hf Hf Hf O O O Hf O O O Hf O O Hf Hf Hf O O Hf O O Hf O O Hf O Hf O Sr O Sr O O Te O O Sr O Sr Sr O O O Te Sr", "tags": "100010111110100100110000101010101110111100001000010111000110101000100110121112112212122212122221121221112221121211222221211111121211212222111122111111111111111111", "positions_angstrom": [[10.277, 0.166, 9.664], [2.773, 7.508, 5.928], [5.548, 6.995, 6.733], [3.584, 1.217, 7.674], [2.295, 1.204, 10.1], [3.217, 6.475, 8.439], [9.979, 5.072, 10.439], [2.583, 2.797, 12.224], [5.733, 10.132, 11.765], [4.432, 9.585, 12.628], [8.442, 2.313, 9.224], [2.497, 7.604, 7.528], [2.206, 1.265, 11.712], [8.548, 8.969, 5.771], [0.393, 4.509, 6.507], [9.805, 9.188, 11.756], [6.854, 7.806, 7.245], [10.115, 5.268, 8.87], [3.648, 1.432, 9.239], [5.82, 8.364, 9.849], [9.142, 8.653, 8.341], [6.147, 5.694, 5.971], [2.276, 0.732, 5.541], [8.913, 0.657, 7.308], [0.897, 4.163, 13.812], [10.33, 0.14, 5.163], [0.671, 0.931, 12.084], [8.212, 4.478, 7.214], [9.96, 0.259, 11.234], [4.796, 1.503, 5.391], [9.64, 6.591, 11.049], [2.027, 4.667, 6.461], [2.985, 6.684, 10.04], [8.656, 1.161, 11.502], [4.647, 0.28, 9.652], [0.05, 9.358, 8.761], [5.434, 3.748, 9.47], [3.188, 0.148, 12.35], [6.897, 5.303, 13.518], [1.408, 7.475, 12.088], [6.69, 4.342, 6.672], [7.545, 0.778, 5.047], [4.416, 7.71, 5.776], [2.776, 3.269, 6.051], [5.907, 9.897, 10.098], [5.593, 3.934, 7.814], [2.401, 5.958, 5.493], [9.656, 5.201, 7.323], [9.346, 6.672, 6.712], [6.36, 2.677, 10.368], [8.824, 0.057, 5.776], [1.746, 4.218, 12.471], [0.133, 7.899, 11.192], [0.754, 8.282, 9.743], [1.202, 10.078, 5.868], [2.55, 5.073, 7.949], [4.798, 6.534, 8.093], [0.803, 4.497, 11.152], [4.019, 2.96, 9.596], [6.364, 1.635, 5.804], [5.46, 5.021, 10.422], [6.475, 1.238, 7.386], [7.961, 2.627, 10.841], [3.366, 1.736, 6.158], [7.773, 1.135, 8.37], [0.888, 9.844, 7.459], [2.887, 6.914, 11.633], [8.456, 7.984, 7.036], [6.737, 3.186, 5.559], [3.943, 8.024, 12.21], [7.269, 0.037, 9.474], [1.851, 8.677, 5.275], [4.15, 2.349, 16.119], [4.173, 1.683, 22.99], [7.161, 8.168, 13.04], [7.502, 1.231, 19.486], [0.784, 4.822, 18.679], [2.422, 0.535, 23.414], [0.182, 0.14, 18.248], [9.34, 1.644, 20.009], [2.42, 9.601, 21.887], [5.925, 9.599, 21.885], [0.716, 4.901, 16.674], [4.172, 2.936, 21.408], [4.241, 3.722, 17.44], [5.925, 8.226, 23.355], [9.423, 8.225, 23.366], [7.684, 8.188, 21.403], [4.841, 9.709, 14.153], [2.42, 5.787, 23.415], [4.08, 0.703, 17.133], [4.173, 0.212, 21.599], [9.42, 4.346, 21.891], [7.672, 5.464, 21.595], [5.924, 0.534, 23.413], [6.842, 6.754, 18.898], [7.516, 4.875, 18.784], [4.172, 6.934, 22.987], [4.141, 3.046, 19.332], [0.664, 8.188, 21.403], [7.675, 2.938, 21.406], [9.432, 4.773, 19.533], [9.049, 6.432, 14.269], [7.505, 2.766, 18.17], [0.672, 0.215, 21.598], [2.419, 4.347, 21.893], [4.171, 5.461, 21.6], [0.716, 1.548, 19.458], [6.069, 9.609, 19.79], [5.924, 2.976, 23.361], [2.349, 9.484, 19.732], [7.675, 0.215, 21.595], [2.809, 1.53, 19.437], [0.744, 2.841, 17.936], [0.671, 2.937, 21.411], [2.418, 8.227, 23.355], [5.922, 5.786, 23.414], [7.675, 1.682, 22.988], [5.922, 4.348, 21.89], [7.424, 2.972, 16.163], [4.174, 8.186, 21.403], [2.501, 2.58, 15.199], [7.555, 4.925, 16.835], [7.779, 8.5, 19.107], [8.673, 8.989, 15.08], [4.23, 8.668, 17.94], [7.971, 1.103, 15.856], [7.674, 6.934, 22.986], [9.201, 8.148, 17.673], [9.418, 2.974, 23.365], [9.442, -0.214, 16.628], [0.67, 8.67, 18.804], [0.669, 6.935, 22.988], [5.768, 2.738, 15.009], [9.419, 5.782, 23.415], [9.423, 9.596, 21.888], [9.422, 0.531, 23.416], [0.67, 5.462, 21.599], [4.177, -0.185, 19.018], [1.273, 6.757, 18.559], [2.517, 4.403, 19.723], [0.66, 3.07, 15.73], [2.422, 2.976, 23.366], [0.672, 1.681, 22.993], [5.756, 4.384, 19.755], [4.236, 6.703, 19.276], [1.028, 8.952, 16.728], [7.304, 0.254, 13.678], [7.893, -0.137, 18.103], [9.484, 9.138, 19.927], [7.51, 7.487, 14.703], [2.943, 5.417, 12.395], [0.045, 1.206, 15.734], [6.924, 6.801, 11.023], [9.002, 3.549, 14.956], [10.581, 6.993, 16.026], [3.238, 9.307, 15.938], [8.674, 4.19, 10.736], [5.458, 1.541, 19.4], [7.549, 2.988, 12.536], [8.635, 4.557, 13.365], [5.191, 3.736, 12.604]]}, "run_times": ["melt and quench of 2 cells with the learned potential PET-MAD, 64 runs (162 atoms): 2,706 to 5,179 s each on 4 vCPUs (AMD EPYC, Intel Xeon).", "r²SCAN relaxation, 128 runs (162 atoms): 121 to 1,333 s each on 16 vCPUs (AMD EPYC, Intel Xeon).", "HSE06 single point, 4 runs (162 atoms): 609 to 1,243 s each on 16 vCPUs (AMD EPYC, Intel Xeon)."]}